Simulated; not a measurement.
{"formula": "Zn3TeSe2", "space_group": "Cc", "property": "surface energy and band edges", "of": {"face": "(0 1 0)", "termination": "ZnTeSe, with Zn at 0.12 Å beneath it as cut"}, "method": {"name": "r²SCAN+rVV10 on a slab, with HSE06 for the band edges that are marked so", "program": "dft", "known_error": "In our tests on ten faces, ionisation energies were on average 0.4 eV off in HSE06 and 0.8 in r²SCAN, and up to 1.1 and 1.7 too low (MgO), and seven faces' affinities 0.3 and 0.4 eV off on average, and up to 0.9 and 1.2; the surface energy is untested."}, "notes": ["The cut breaks 4.2 Zn–Se (2.46 Å) and 4.2 Zn–Te (2.62 Å) bonds per nm², for the two new faces together.", "The slab is bare and stoichiometric. A learned potential (PET-OMat) chose its cut and starting positions, from which r²SCAN+rVV10 relaxed it, with its middle held. A reconstruction may have been missed.", "The remaining notes are on the crystal's structure and ground state.", "The gap in r²SCAN+rVV10 is typically 20 to 30% too narrow, by our tests.", "With spin–orbit coupling a gap in r²SCAN+rVV10 is usually too narrow, so it needn't be nearer the real one than the gap without."], "structure": {"cell": {"a": 7.088, "b": 12.278, "c": 7.086, "beta": 109.43}, "sites": [["Zn", "4a", 0, 0.0824, 0], ["Zn", "4a", 0.0215, 0.2409, 0.5016], ["Zn", "4a", 0.0264, 0.4066, 0.0202], ["Te", "4a", 0.3911, 0.0853, 0.1315], ["Se", "4a", 0.39, 0.2541, 0.6326], ["Se", "4a", 0.3912, 0.4172, 0.1319]], "relaxed_in": "r²SCAN+rVV10", "starting_structure": "a calculated one from the Alexandria database", "slab": {"atoms": 36, "thickness_A": 18.4, "surface_cell": {"a": 7.09, "b": 7.09, "gamma": 109.4}}}, "values": {"surface_energy_J_per_m2": 0.48, "ionisation_energy_eV": 5.7, "electron_affinity_eV": 3.97, "ionisation_energy_hse06_eV": 6.0, "electron_affinity_hse06_eV": 3.73, "gap_at_face_eV": 1.73, "tensile_surface_stress_averaged_over_directions_N_per_m": 0.5, "outer_atoms_move_out_from_slab_middle_A": {"Te": 0.27, "Se": 0.12, "Zn": -0.54}}, "ground_state": {"method": "r²SCAN+rVV10", "program": "dft", "energy_above_hull_meV_per_atom": 14, "magnetic_order": "none"}, "notes_on_the_results": {"notes": ["The values leave out spin–orbit coupling, which takes the crystal's gap from 1.73 to 1.57 eV, and can move both band edges."]}, "run_times": {"this_property": ["The learned potential PET-OMat, first guess at the structure, which DFT may not use (12 atoms): 8 s on 4 vCPUs (Intel Xeon).", "The learned potential PET-OMat, screening and relaxations of candidate slabs, 3 runs (at most 128 atoms): from 97 s (1 face) to 3.8 min (14 faces) on 16 vCPUs, summing to 7.5 min.", "r²SCAN+rVV10 relaxation in a fixed cell, 2 runs (cell with vacuum, 4 steps): 4 s (24 atoms, 9 k-points) and 5 s (60 atoms, 4 k-points) on one H100 GPU.", "r²SCAN+rVV10 relaxation in a fixed cell (36 atoms, 9 k-points, cell with vacuum, 5 steps): 1.9 min on 4 vCPUs (Intel Xeon 6975P-C).", "r²SCAN+rVV10 relaxation in a fixed cell, 3 runs (cell with vacuum, 4 steps): from 45 s (60 atoms, 3 k-points) to 1.7 min (96 atoms, 4 k-points) on 16 vCPUs (AMD EPYC), summing to 3.7 min.", "r²SCAN+rVV10 single point, 7 runs: from 11 s (12 atoms, 36 k-points) to 68 s (24 atoms, 9 k-points, cell with vacuum) on 4 vCPUs, summing to 4.2 min.", "r²SCAN+rVV10 single point, 2 runs (96 atoms, cell with vacuum): 5 s (3 k-points) and 5 s (4 k-points) on one H100 GPU.", "r²SCAN+rVV10 single point, 5 runs (cell with vacuum): from 27 s (60 atoms, 2 k-points) to 1.7 min (96 atoms, 4 k-points) on 16 vCPUs (AMD EPYC), summing to 4.2 min.", "r²SCAN+rVV10 single point with band energies, 3 runs: from 9 s (12 atoms, 3×3×3 k-mesh, bands at 1 k-point) to 2.4 min (36 atoms, 9 k-points, bands at 20 k-points, cell with vacuum) on 4 vCPUs, summing to 2.8 min.", "r²SCAN+rVV10 single point with band energies, 2 runs (96 atoms, cell with vacuum): 3.8 min (3 k-points, bands at 11 k-points) and 10 min (4 k-points, bands at 12 k-points) on 16 vCPUs.", "HSE06 single point (12 atoms, 36 k-points): 29 s on 16 vCPUs (AMD EPYC).", "HSE06 single point, 3 runs (cell with vacuum): from 6.0 min (24 atoms, 4 k-points) to 51 min (60 atoms, 2 k-points) on 16 vCPUs (AMD EPYC), summing to 95 min.", "Together these used 34 vCPU-hours and 19 s of an H100.", "These runs were for 3 cuts of its faces together."]}}